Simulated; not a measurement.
{"formula": "MnAu8Al2", "space_group": "P-1", "property": "magnetic moments under pressure", "method": {"name": "r²SCAN, from cells of slightly less and more volume with the shape and atoms relaxed, at 0 K", "program": "dft", "known_error": "In our tests of r²SCAN on three strongly magnetic metals, the net moment's fall with pressure was within 12% of the measured one in two of them, but three times too small in YFe₂, and in 29 crystals whose d ln m/d ln V was 1 or more, another meta-GGA found no magnetic order in half, and typically differed by a factor of two in the rest."}, "notes": ["The values leave out spin–orbit coupling.", "The remaining notes are on the crystal's structure and ground state.", "r²SCAN can give a metal moments that are too large, or that the real one lacks, and can choose the wrong order."], "caution": "The crystal's structure or ground state is in some doubt; see the notes after the results.", "structure": {"cell": {"a": 4.869, "b": 6.018, "c": 7.426, "alpha": 108.91, "beta": 106.73, "gamma": 97.99}, "sites": [["Mn", "1a", 0, 0, 0], ["Au", "2i", 0.1813, 0.9608, 0.3788], ["Au", "2i", 0.2154, 0.447, 0.3392], ["Au", "2i", 0.2956, 0.6431, 0.0429], ["Au", "2i", 0.3723, 0.8608, 0.7642], ["Al", "2i", 0.2637, 0.3762, 0.679]], "relaxed_in": "r²SCAN", "starting_structure": "a calculated one from the Alexandria database"}, "values": {"log_moment_slope_with_log_volume": 0.18, "hydrostatic_bulk_modulus_GPa": 122}, "ground_state": {"method": "r²SCAN", "program": "dft", "energy_above_hull_meV_per_atom": 25, "magnetic_order": "ferromagnetic", "kind_of_order_is_decided_in_this_method": false}, "notes_on_the_results": {"notes": ["With 2% less and more volume (steps of 0.02 in ln V), and the shape and atoms relaxed, in the same magnetic order, the pressure changes by +2.57 and −2.31 GPa, which is a bulk modulus of 122 GPa. Each 1% of volume changes a by 0.12%, b by 0.85% and c by 0.16%, and the angles too.", "The integral of the spin density's size, which is 0.45 μB per atom, changes by −0.38% when squeezed and by +0.36% when stretched, so d ln m/d ln V is 0.18. The net moment changes by −0.030 and +0.029 μB per formula unit.", "The remaining notes are on the crystal's structure and ground state.", "The magnetic order is undecided, since the lowest states are too close to rank with confidence."]}, "run_times": {"this_property": ["r²SCAN relaxation in a fixed cell, 11 runs (11 atoms, 539 k-points, spin-polarised): from 91 s (2 steps) to 3.4 min (3 steps) on 16 vCPUs (Intel Xeon), summing to 23 min."]}}